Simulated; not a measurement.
{"material": "amorphous Si₁₉In₁₄As₇Se₆₀", "family": "selector and phase-change alloys", "design": {"base": "Se", "second": "Si", "second_percent": 19, "third": "As", "third_percent": 7, "fourth": "In", "fourth_percent": 14}, "nominal_atomic_percent": {"As": 7.0, "In": 14.0, "Se": 60.0, "Si": 19.0}, "method": "A learned potential (a NEP) cooled 6 melts of about 100 atoms (starting temperature 1200 K) at 0.7 K/ps, under 0.3 GPa, and another, PET-MAD, annealed them. r²SCAN+rVV10 then relaxed each glass's atoms and volume at 0 K. The melts were cooled under a load, which was chosen to bring six trial glasses near their measured densities. So fast a quench leaves more disorder than a real glass has, and the composition may really crystallise or unmix. VASP then calculated the cells in r²SCAN+rVV10 at one k-point, without spin. A cell counts as relaxed if no force is over 0.15 eV/Å. A learned potential proposes how the ions follow a strain or a field, and directions in which it slides are pinned. That can leave one cell's modulus a fifth too high. The moduli are Voigt's averages, an upper bound. Neighbours are counted within 0.4 Å of the sum of their covalent radii but not across four-membered rings, and their means are over the atoms. The mean bond length averages each kind of bond's median. The formation energy is from the elements' crystals and molecules, whose runs had their own cutoff and k-meshes, with no correction. The electrons' responses are plain r²SCAN's. The spectrum is of independent electrons on a finer mesh, with the empty bands raised by HSE06's shift. Tauc's line is fitted where α is 100,000 to 400,000 per cm. The index is at 1550 nm, from that spectrum alone. The index leaves out the defects' absorption, below the Tauc gap or under 0.25 eV in r²SCAN. A nearly gapless cell's index can be a fifth from the others'.", "check_against_measurements": {"summary": "Against measurements on chalcogenide films and glasses, this method's mean error, and its root-mean-square error in a change, were: density 3% low and 4% (32 cases, and 1 with no value); Young's modulus 14% low and 20% (32 cases); index 7% high and 11% (18 cases); dielectric constant κ 4% high and 24% (8 cases, and 2 with no value); Tauc gap 22% low and 29% (27 cases). Over amorphous materials of all sorts, they were 1% high and 2% for 50 bond lengths, and 1% high and 13% for 53 coordination numbers. Between like materials the Tauc gap did no better than predicting no change. There were too few cases to judge dielectric constant κ. No formation energy or thermal conductivity was compared.", "properties": {"density": {"bar": "met", "least_change_taken_as_resolved": "10%"}, "Young's modulus": {"bar": "missed, with an error in a change of 20%, against a bar of 13% and 44% for predicting no change", "least_change_taken_as_resolved": "22%"}, "refractive index": {"bar": "missed, with an error in a change of 11%, against a bar of 3.5% and 22% for predicting no change", "least_change_taken_as_resolved": "13%"}, "mean bond length": {"bar": "missed, with an error in a change of 2.7% among films, against a bar of 2% and 22% for predicting no change", "least_change_taken_as_resolved": "4%"}, "mean coordination number": {"bar": "missed, with an error in a change of 13% (15% among films), against a bar of 10% and 69% for predicting no change", "least_change_taken_as_resolved": "17%"}}, "failed": {"Tauc gap, between like materials": "an error in a change of 29%, against a bar of 9% and 24% for predicting no change"}}, "remarks": ["Tauc's line is fitted to the cells' mean r²SCAN spectrum of independent electrons, raised by that much, where α is 100,000 to 400,000 cm⁻¹."], "density_g_per_cm3": {"mean": 4.112, "standard_error": 0.05, "cells": 6}, "youngs_modulus_gpa": {"mean": 18.925, "standard_error": 0.803, "cells": 6}, "refractive_index": {"mean": 2.415, "standard_error": 0.03, "cells": 4}, "static_dielectric_constant": {"mean": 9.893, "standard_error": 0.553, "cells": 4}, "tauc_gap_ev": {"mean": 1.851, "standard_error": 0.085, "cells": 4}, "mean_coordination": {"mean": 2.897, "standard_error": 0.023, "cells": 6}, "mean_bond_length_angstrom": {"mean": 2.446, "standard_error": 0.007, "cells": 6}, "formation_energy_ev_per_atom": {"mean": -0.407, "standard_error": 0.002, "cells": 6}, "reuss_lower_bound_on_youngs_modulus_gpa": 16.468, "neighbours": {"As": {"As": {"number": 0.857, "median_distance_angstrom": 2.515}, "In": {"number": 0.333, "median_distance_angstrom": 2.658}, "Se": {"number": 1.357, "median_distance_angstrom": 2.423}, "Si": {"number": 0.5, "median_distance_angstrom": 2.399}}, "In": {"As": {"number": 0.167, "median_distance_angstrom": 2.658}, "Se": {"number": 3.893, "median_distance_angstrom": 2.649}}, "Se": {"As": {"number": 0.158, "median_distance_angstrom": 2.423}, "In": {"number": 0.908, "median_distance_angstrom": 2.649}, "Si": {"number": 1.192, "median_distance_angstrom": 2.287}}, "Si": {"As": {"number": 0.184, "median_distance_angstrom": 2.399}, "Se": {"number": 3.763, "median_distance_angstrom": 2.287}, "Si": {"number": 0.053, "median_distance_angstrom": 2.38}}}, "spectrum": {"note": "Near and below the gap it includes the defect states that so fast a quench leaves.", "photon_energy_ev": [0.9, 1.4, 1.9, 2.4, 2.9, 3.4, 3.9, 4.4, 4.9], "epsilon_2": [0.0, 0.0, 0.294, 1.08, 2.442, 4.009, 5.188, 6.057, 6.867]}, "notes_on_the_results": {"remarks": ["HSE06's highest filled and lowest empty levels at Γ, which may be a defect's, lie 1.71, 1.77, 2.07, 1.56 eV apart in the cells. It puts the six levels on each side of the gap 0.54 eV further apart, on average, than r²SCAN does.", "The cells' own indices are 2.369, 2.423, 2.371, 2.495, and those cells' mean density is 4.137 g/cm³."]}, "run_times": ["melt and quench on a learned NEP in LAMMPS, and an anneal on PET-MAD-S 1.6, 6 runs (98 to 102 atoms): 1,033 to 1,262 s each on 4 vCPUs (AMD EPYC).", "r²SCAN+rVV10 relaxation in VASP, 6 runs (98 to 102 atoms): 367 to 1,072 s each on 16 vCPUs (AMD EPYC, Intel Xeon).", "r²SCAN response to a field in VASP, 4 runs (98 to 102 atoms): 942 to 2,856 s each on 16 vCPUs (AMD EPYC, Intel Xeon).", "r²SCAN+rVV10 force constants in VASP, 4 runs (98 to 102 atoms): 541 to 968 s each on 16 vCPUs (AMD EPYC).", "r²SCAN+rVV10 elastic constants in VASP, 6 runs (98 to 102 atoms): 629 to 1,277 s each on 16 vCPUs (AMD EPYC, Intel Xeon).", "HSE06 levels in VASP, 4 runs (98 to 102 atoms): 155 to 253 s each on 16 vCPUs (AMD EPYC, Intel Xeon).", "r²SCAN optical spectrum in VASP, 4 runs (98 to 102 atoms): 356 to 568 s each on 16 vCPUs (AMD EPYC, Intel Xeon)."]}